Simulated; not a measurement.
{"property": "how strain changes a hop's barrier", "host": "zinc-blende AlAs", "formula": "AlAs", "defect": "Se on a site of As paired with a vacancy of As", "symbol": "Se_As–v_As", "method": "Plane-wave PAW DFT, in a supercell of 256 sites with one k-point away from Γ, Gaussian smearing of 0.01 eV and no symmetry, at 0 K and without vibrations, dispersion or spin–orbit coupling. The starts are the lowest form and the highest saddle of the lowest path for long-range travel that a search with elastic bands had found in r²SCAN, without strain and with an older build. That path keeps the vacancy within 5.6 Å of the guest. r²SCAN relaxed the atoms to 0.005 eV/Å without strain, and to 0.01 at each strain of the series. The saddle, to twice those forces, came from a minimum-mode search that tested its curvature and order once but not its ends, and was mostly followed by relaxations across that mode and our own Newton steps along it. HSE06, PBEsol and DD-r²SCAN each moved the atoms again, without strain. Each method has its own lattice and elastic constants, and its cutoff's middle is 450 eV in r²SCAN, 390 eV in HSE06, 390 eV in PBEsol and 450 eV in DD-r²SCAN. DD-r²SCAN is a dielectric-dependent global hybrid on r²SCAN, whose 12.1% of exact exchange is the inverse of r²SCAN's optical permittivity. Each relaxed cell was searched for lower electronic states. A strained one starts from the unstrained structure and magnetic order, so another form may come lower under strain. Dipoles come from the stress less the perfect supercell's, averaged over the defect's own symmetry. Charged formation energies have Kumagai and Oba's correction, with r²SCAN's static permittivity and its slope in the strain. Their dipoles take the band edge's own slope, in place of the program's estimated offset. A barrier is a plain difference of energies.", "known_error": "This kind missed its check against measurements. The main methods missed five measured migration volumes, all small, by 93% of their mean size on average. Only one was in a host with a gap, germanium, where r²SCAN has the right sign but over twice the size. No saddle's anisotropy was checked. A migration volume can depend on the supercell's size, mostly in oxides and Ge. In r²SCAN a larger supercell changed 13 of 77 migration volumes by over 10% and 0.5 Å³, with a median of 19% among those. Ten of them were among the 32 in oxides, and two among the five in Ge.", "definitions": "Strain and stress are positive in tension. The conventional cell's a lies along x and its b in the plane of x and y, and tensors are listed as xx, yy, zz, yz, xz and xy. The elastic dipole is minus the formation energy's slope in the strain, with the atoms' chemical potentials fixed. The relaxation volume is that energy's slope in the pressure, where 1 Å³ is 6.24 meV/GPa. It's the crystal's change of volume at a fixed number of sites. An atom's listed neighbours are only its nearest, and may leave out bonds that are over about a tenth longer. So these volumes and the series leave out the new site that a vacancy's atom may take elsewhere, which its formation volume and enthalpy would include. A charged defect's values depend on where its electrons go, and have the Fermi level tied to the valence band's top unless they name the conduction band. Where a strain splits either edge, dipoles and slopes take its mean. The barrier is the saddle's energy over the lowest form's, which needn't lie beside it, and leaves out the defect's formation. The migration dipole is the saddle's less the mean over the lowest form's orientations, and a positive migration volume means that pressure raises the barrier. Under biaxial strain the crystal is a film on the named plane with a free face, and under uniaxial stress a bar along the named direction with free sides, both by linear elasticity. Slopes are for the printed orientation under each equivalent plane or direction. The series takes at each sign the one that lowers the energy most, as if the defect could turn, and does so for the form and the saddle separately, so it gives the easiest copy of this hop, which needn't be enough for long-range travel. The barrier's slopes hold only while a strain splits the lowest form's orientations by less than kT.", "notes": ["The guest and the vacancy have formal charges of one sign, so the pair may not stay together.", "Another saddle on the path lay within 0.15 eV of this one, and could become the highest under strain.", "This charge needn't be the stable one at a given Fermi level.", "At a biaxial strain of -2% in r²SCAN, the lowest form may have changed its form, as an atom moved 0.36 Å.", "At a uniaxial strain of -1% in r²SCAN, the lowest form may have changed its form, as an atom moved 0.33 Å.", "PBEsol has no value for the saddle, since its spin was shared out differently.", "At a biaxial strain of -2% in r²SCAN, the saddle may have changed its form, as an atom moved 0.32 Å."], "host_crystal": {"space_group": "F-43m", "a_b_c_Å": {"r²SCAN": [5.679, 5.679, 5.679], "HSE06": [5.683, 5.683, 5.683], "PBEsol": [5.674, 5.674, 5.674], "DD-r²SCAN": [5.668, 5.668, 5.668]}, "volume_per_atom_Å3": {"r²SCAN": 22.89, "HSE06": 22.94, "PBEsol": 22.84, "DD-r²SCAN": 22.76}, "bulk_modulus_GPa": {"r²SCAN": 76, "HSE06": 76, "PBEsol": 72, "DD-r²SCAN": 78}, "elastic_constants_in_r²SCAN_GPa": {"C11": 116, "C12": 55, "C44": 58}, "band_gap_eV": {"r²SCAN": 1.81, "HSE06": 2.09, "PBEsol": 1.34, "DD-r²SCAN": 2.34}, "gap_under_pressure_meV_per_GPa": {"r²SCAN": -19.6, "HSE06": -21.4, "PBEsol": -23.3, "DD-r²SCAN": -18.2}}, "lowest_form": {"charge": 2, "net_spin_μB": 0, "structure_in_r²SCAN": {"point_group_within_0.04_Å": "m", "in_words": "One Se has 4 Al at 2.53 to 2.61 Å, and lies on a site of As, which in the perfect crystal has 4 neighbours at a mean 2.46 Å. A site of As, which in the perfect crystal has 4 neighbours at a mean 2.46 Å, is empty, with 1 Al at 2.04 Å, 2 Al at 2.43 Å and 1 Al at 2.75 Å from its middle. The host's other largest moves are Al by 0.42 Å.", "nearest_atoms_Å": ["Se 1.40 -1.40 0.01", "Al -0.23 0.24 -1.20", "Al 0.04 2.78 1.38", "Al -2.78 -0.05 1.38", "Al 2.92 0.01 1.46", "Al -0.01 -2.92 1.46", "Al 2.90 -2.90 -1.47", "Al -2.99 2.99 -1.60"]}, "Bader_charges_and_volumes_in_r²SCAN": "Se -1.58 e and 36.6 Å³; the perfect host's Al +2.11 e and 7.2 Å³; the perfect host's As -2.11 e and 38.6 Å³", "elastic_dipole_eV": {"r²SCAN": [-3.5, -3.5, -4.9, -2.0, 2.0, -0.9], "HSE06": [-1.6, -4.7, -5.3, -4.4, 0.4, -0.7], "PBEsol": [-4.6, -4.6, -6.1, -1.9, 1.9, -1.1], "DD-r²SCAN": [-2.4, -4.5, -5.3, -3.7, 0.8, -0.8]}, "relaxation_volume_Å3": {"r²SCAN": -8.4, "HSE06": -8.2, "PBEsol": -11.4, "DD-r²SCAN": -8.3}, "relaxation_volume_with_the_Fermi_level_at_the_conduction_band_Å3": {"r²SCAN": -14.7, "HSE06": -15.1, "PBEsol": -18.9, "DD-r²SCAN": -14.1}}, "saddle": {"charge": 2, "net_spin_μB": 0, "structure_in_r²SCAN": {"point_group_within_0.04_Å": "1", "in_words": "One Se has 4 Al at 2.53 to 2.56 Å, and lies on a site of As, which in the perfect crystal has 4 neighbours at a mean 2.46 Å. One Al lies between the sites, with 2 As at 2.34 to 2.44 Å, 1 Se at 2.56 Å and 1 Al at 2.75 Å. One As lies between the sites, with 3 Al at 2.34 to 2.50 Å. A site of Al, which in the perfect crystal has 4 neighbours at a mean 2.46 Å, is empty, with 1 As at 2.51 Å and 1 Se at 2.51 Å from its middle. A site of As, which in the perfect crystal has 4 neighbours at a mean 2.46 Å, is empty, with 3 Al at 2.48 to 2.52 Å from its middle. A site of As, which in the perfect crystal has 4 neighbours at a mean 2.46 Å, is empty, with 2 Al at 2.47 to 2.57 Å and 1 Al at 2.91 Å from its middle. The host's other largest moves are Al by 0.45 Å. The largest moments, in μB, are -0.18 on Al, 0.14 on Al, 0.14 on As and -0.14 on Al.", "nearest_atoms_Å": ["Al 0.26 -0.89 -0.84", "As 0.11 1.42 -0.52", "Se 1.02 -1.97 1.36", "As -1.83 -1.97 -1.47", "Al -0.44 2.52 2.68", "Al -0.56 2.44 -2.70", "Al 2.26 2.47 0.10", "Al 2.25 -0.71 -2.73", "Al 2.50 -3.47 -0.04", "Al 2.42 -0.43 2.83", "Al -0.49 -3.41 2.83", "Al -3.24 2.55 -0.06", "Al -3.57 -0.73 3.08"]}, "Bader_charges_and_volumes_in_r²SCAN": "Se -1.60 e and 37.4 Å³; Al +1.56 e and 11.9 Å³; As -1.74 e and 38.6 Å³", "elastic_dipole_eV": {"r²SCAN": [-1.7, 10.7, -2.7, 4.4, 1.2, -4.3], "HSE06": [-2.2, 9.7, -3.1, 3.9, 0.8, -3.8], "DD-r²SCAN": [-1.7, 11.0, -2.8, 4.5, 1.3, -4.4]}, "relaxation_volume_Å3": {"r²SCAN": 4.4, "HSE06": 3.1, "DD-r²SCAN": 4.5}, "relaxation_volume_with_the_Fermi_level_at_the_conduction_band_Å3": {"r²SCAN": -1.8, "HSE06": -3.7, "DD-r²SCAN": -1.3}}, "hop": {"largest_moves_between_its_ends": "As by (-2.7, 0.0, 2.7) Å", "barrier_eV": {"r²SCAN": 2.34, "HSE06": 2.35, "DD-r²SCAN": 2.43}, "migration_dipole_eV": {"r²SCAN": [2.3, 14.7, 1.3, 4.4, 1.2, -4.3], "HSE06": [1.7, 13.6, 0.8, 3.9, 0.8, -3.8], "DD-r²SCAN": [2.4, 15.0, 1.3, 4.5, 1.3, -4.4]}, "migration_volume_Å3": {"r²SCAN": 12.9, "HSE06": 11.4, "DD-r²SCAN": 12.8}, "slopes_of_the_barrier": {"meV_per_%_of_biaxial_strain": {"(0 0 1)": {"r²SCAN": -157, "HSE06": -145, "DD-r²SCAN": -162}, "(0 1 0)": {"r²SCAN": 104, "HSE06": 105, "DD-r²SCAN": 106}, "(1 0 0)": {"r²SCAN": -138, "HSE06": -128, "DD-r²SCAN": -141}}, "meV_per_%_of_strain_under_uniaxial_stress": {"[1 1 0]": {"r²SCAN": -34, "HSE06": -32, "DD-r²SCAN": -35}, "[1 -1 0]": {"r²SCAN": -121, "HSE06": -109, "DD-r²SCAN": -124}, "[1 0 -1]": {"r²SCAN": 64, "HSE06": 60, "DD-r²SCAN": 66}, "[0 1 1]": {"r²SCAN": -113, "HSE06": -103, "DD-r²SCAN": -115}, "[0 1 -1]": {"r²SCAN": -23, "HSE06": -23, "DD-r²SCAN": -23}, "[1 0 1]": {"r²SCAN": 39, "HSE06": 43, "DD-r²SCAN": 39}}}, "classical_rates_with_an_assumed_prefactor_of_1e13_per_s": {"at_400_°C": {"log10_of_hops_per_s": {"r²SCAN": -4.5, "HSE06": -4.6, "DD-r²SCAN": -5.2}, "factor_at_1_GPa_of_pressure": {"r²SCAN": 0.25, "HSE06": 0.29, "DD-r²SCAN": 0.25}, "range_of_the_methods_in_decades": 0.6}}}, "agreement_of_the_methods": "Each of the defect's volumes and slopes has 3 to 4 methods. Of the 14 that aren't close to zero, they agree on every sign, and their range is a median 11% of the largest size. With r²SCAN in a supercell of 512 sites with its own shape and k-point, the migration volume is 13.2 Å³ against 12.9, which differs by 1% of the host's volume per atom. Its dipole's components change by up to 0.3 eV and its principal values by 0.4, of at most 17.0. The barrier there is 2.35 eV against 2.34, a change of 0.2%.", "series_in_r²SCAN": {"hydrostatic_pressure": {"volume_change_%": [-1.5, 0.0, 1.5], "pressure_GPa": [1.17, 0.0, -1.1], "lowest_form": {"mean_distance_from_Se_to_its_4_nearest_Al_Å": [2.549, 2.563, 2.577], "mean_distance_from_an_empty_site_of_As_to_its_neighbours_Å": [2.366, 2.413, 2.457]}, "saddle": {"mean_distance_from_Se_to_its_4_nearest_Al_Å": [2.531, 2.548, 2.565], "mean_distance_from_an_empty_site_of_As_to_its_neighbours_less_any_that_has_left_its_site_Å": [2.508, 2.57, 2.619]}, "barrier_eV": [2.427, 2.344, 2.248]}, "biaxial_strain_on_(0 0 1)_unless_another_is_named": {"strain_%": [-2.0, -1.0, 0.0, 1.0, 2.0], "stress_GPa": [-2.55, -1.23, 0.0, 1.15, 2.24], "volume_change_per_unit_strain": 1.05, "lowest_form": {"plane": ["(0 1 0)", "(0 1 0)", null, "(0 0 1)", "(0 0 1)"], "mean_distance_from_Se_to_its_4_nearest_Al_Å": [2.541, 2.552, 2.563, 2.572, 2.581], "mean_distance_from_an_empty_site_of_As_to_its_neighbours_Å": [2.41, 2.415, 2.413, 2.443, 2.475]}, "saddle": {"plane": ["(0 1 0)", "(0 1 0)", null, "(0 0 1)", "(0 0 1)"], "mean_distance_from_Se_to_its_4_nearest_Al_Å": [2.523, 2.534, 2.548, 2.553, 2.56], "mean_distance_from_an_empty_site_of_As_to_its_neighbours_less_any_that_has_left_its_site_Å": [2.47, 2.501, 2.57, 2.593, 2.615]}, "barrier_eV": [2.106, 2.244, 2.344, 2.2, 2.052]}, "uniaxial_stress_along_[1 1 0]_unless_another_is_named": {"strain_%": [-1.0, 0.0, 1.0], "stress_GPa": [-1.2, 0.0, 1.15], "volume_change_per_unit_strain": 0.52, "lowest_form": {"direction": ["[1 0 -1]", null, "[1 -1 0]"], "mean_distance_from_Se_to_its_4_nearest_Al_Å": [2.557, 2.563, 2.564], "mean_distance_from_an_empty_site_of_As_to_its_neighbours_Å": [2.437, 2.413, 2.429]}, "saddle": {"direction": ["[1 0 -1]", null, "[1 -1 0]"], "mean_distance_from_Se_to_its_4_nearest_Al_Å": [2.541, 2.548, 2.549], "mean_distance_from_an_empty_site_of_As_to_its_neighbours_less_any_that_has_left_its_site_Å": [2.547, 2.57, 2.583]}, "barrier_eV": [2.334, 2.344, 2.241]}}, "run_times": ["r²SCAN relaxation and search for lower states of the perfect supercell, in the DFT code, 2 runs (256 to 512 atoms): 180 to 805 s each on 32 vCPUs (AMD EPYC).", "r²SCAN relaxation and search for lower states, in the DFT code, 3 runs (255 to 511 atoms): 686 to 2,075 s each on 32 vCPUs (AMD EPYC 9755, Intel Xeon 6975P-C).", "r²SCAN relaxations and searches for lower states under strain of the perfect supercell, in the DFT code, 5 runs (256 atoms): 357 to 1,077 s each on 32 vCPUs (AMD EPYC).", "r²SCAN relaxations and searches for lower states under strain, in the DFT code (255 atoms): 3,439 s on 32 vCPUs (Intel Xeon 6975P-C).", "r²SCAN saddle search and search for lower states, in the DFT code, 2 runs (255 to 511 atoms): 7,702 to 8,450 s each on 32 vCPUs (AMD EPYC 9755).", "r²SCAN saddle searches and searches for lower states under strain, in the DFT code (255 atoms): 11,933 s on 32 vCPUs (Intel Xeon 6975P-C).", "HSE06 relaxation and search for lower states of the perfect supercell, in the DFT code (256 atoms): 62 s on one H200.", "HSE06 relaxation and search for lower states, in the DFT code (255 atoms): 92 s on one H100.", "HSE06 saddle search and search for lower states, in the DFT code (255 atoms): 315 s on one H100.", "PBEsol relaxation and search for lower states of the perfect supercell, in the DFT code (256 atoms): 256 s on 16 vCPUs (AMD EPYC).", "PBEsol relaxation and search for lower states, in the DFT code (255 atoms): 464 s on 16 vCPUs (Intel Xeon 6975P-C).", "PBEsol saddle search and search for lower states, in the DFT code (255 atoms): 5,279 s on 16 vCPUs (AMD EPYC 9755).", "DD-r²SCAN relaxation and search for lower states of the perfect supercell, in the DFT code (256 atoms): 93 s on one H100.", "DD-r²SCAN relaxation and search for lower states, in the DFT code (255 atoms): 131 s on one H100.", "DD-r²SCAN saddle search and search for lower states, in the DFT code (255 atoms): 271 s on one H100."]}